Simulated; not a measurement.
{"material": "amorphous Ti₀.₉B₀.₁O₁.₁₉N₀.₅₁ on GaN", "family": "amorphous insulators on GaN and silicon carbide", "design": {"channel": "GaN", "host": "Ti", "guest": "B", "share": 0.1, "nitrogen": 0.3}, "what": "one cell of amorphous Ti₀.₉B₀.₁O₁.₁₉N₀.₅₁", "formula": "Ti36B4N20O48", "method": "Quenched from the melt with the learned potential PET-MAD, which also gave the vibrations, and relaxed with its cell in r²SCAN (our DFT code). The gap with vibrations is from one snapshot, so its difference from the gap at rest is noisy. A gap is at Γ. It passes over one filled level for every 20 anions, and up to as many empty ones that are spread over fewer than ten atoms. Our DFT code is version 0.2.0, and VASP is version 6.6.1, in our patched build r10. PET-MAD gives forces in two ways, as the gradient of its energy and by a quicker direct prediction, which needn't agree with it. This cell was quenched with the gradient, and the glasses in the method's own check against measurements with the direct forces. The optical permittivity is from r²SCAN in VASP.", "check_against_measurements": {"summary": "Barriers for holes were compared with 18 photoemission values from three groups, mostly of simple oxides on GaN. A change of insulator within one group's values was 0.63 eV off, against 1.03 eV for predicting no change, but among the metal oxides alone it was hardly better than predicting no change. Barriers for electrons failed the same check (1.6 eV off, no better than no change), and oxynitrides, the interface's own dipole and the other properties are unchecked.", "properties": {"barrier for holes": {"bar": "missed, with an error in a change of 0.63 eV, where 0.5 was allowed and predicting no change gives 1.03", "least_change_taken_as_resolved": "0.65 eV"}}, "failed": {"barrier for electrons": "an error in a change of 1.63 eV, against a bar of 0.50 and 1.60 for predicting no change"}}, "known_limit": "Against 12 measured cases on GaN and SiC, ten of this method's conduction edges were within about 0.8 eV, as often high as low. MgO's was about 3 eV too low, and that of an oxide of Al and Ti 1.5 eV too high. So a change in the barrier for electrons between insulators was no better than predicting none.", "caveats": ["By our own rule, a cell is partly crystallised if its cations' strongest Bragg peak is over half a perfect crystal's. Glassy ones have 0.15 to 0.4 of it, and some lie between.", "The hybrid's gaps of these glasses can miss those of real films by about 2 eV either way. Silica's is 9.9 eV against a measured 8.9 (Afanas'ev and Stesmans, 2000), and MgO's barriers on GaN are 2.3 eV for holes and 0.1 for electrons, against a measured 1.2 and 2.8 (Supardan and colleagues, 2019)."], "quench_ps": 13.8, "partly_crystallised": false, "density_g_cm3": 3.422, "optical_permittivity_zz": 6.004, "gap_ev": {"r2scan": 2.354, "hse06": 3.286, "dielectric_dependent_pbe0": 3.365, "dielectric_dependent_pbe0_with_vibrations": 3.212}, "cations": {"B": {"anions_around": 3.0, "median_bond_angstrom": 1.397}, "Ti": {"anions_around": 5.333, "median_bond_angstrom": 1.949}}, "largest_force_left_ev_angstrom": 0.041, "structure_from_learned_potential": {"lattice_angstrom": [[11.107, 0.0, 0.0], [0.0, 11.107, 0.0], [0.0, 0.0, 11.107]], "sites_fractional": [["N", 0.94, 0.7327, 0.6946], ["O", 0.2171, 0.5568, 0.244], ["O", 0.4856, 0.6813, 0.3841], ["O", 0.9652, 0.1642, 0.1167], ["N", 0.2701, 0.1556, 0.7903], ["O", 0.45, 0.9282, 0.1793], ["Ti", 0.5151, 0.1601, 0.5723], ["Ti", 0.3463, 0.3039, 0.7387], ["Ti", 0.2182, 0.1325, 0.3967], ["O", 0.7121, 0.3797, 0.2115], ["Ti", 0.58, 0.6111, 0.7659], ["O", 0.0245, 0.9275, 0.8636], ["N", 0.6189, 0.5392, 0.1094], ["Ti", 0.8703, 0.2964, 0.1574], ["Ti", 0.2184, 0.2155, 0.95], ["O", 0.6221, 0.7533, 0.6724], ["Ti", 0.6489, 0.2713, 0.3393], ["Ti", 0.0185, 0.8075, 0.2111], ["N", 0.2221, 0.6518, 0.5178], ["O", 0.3845, 0.9305, 0.8114], ["Ti", 0.8035, 0.7391, 0.3574], ["Ti", 0.1119, 0.7149, 0.6488], ["Ti", 0.9053, 0.0503, 0.2349], ["O", 0.8837, 0.7148, 0.1217], ["N", 0.1974, 0.355, 0.0799], ["N", 0.2096, 0.3183, 0.6325], ["Ti", 0.1734, 0.4759, 0.5608], ["O", 0.3734, 0.107, 0.0033], ["O", 0.8387, 0.6253, 0.489], ["N", 0.966, 0.4156, 0.2231], ["B", 0.6942, 0.509, 0.2068], ["N", 0.8977, 0.8907, 0.3232], ["O", 0.7399, 0.0234, 0.132], ["O", 0.7641, 0.8325, 0.9485], ["Ti", 0.9013, 0.823, 0.8365], ["N", 0.4899, 0.7023, 0.8846], ["Ti", 0.5181, 0.789, 0.2633], ["N", 0.9389, 0.6592, 0.913], ["O", 0.7608, 0.5701, 0.2895], ["B", 0.2687, 0.4271, 0.9968], ["N", 0.3058, 0.3628, 0.8898], ["O", 0.558, 0.162, 0.2657], ["O", 0.5728, 0.2511, 0.0309], ["Ti", 0.1389, 0.6449, 0.3688], ["Ti", 0.7829, 0.86, 0.0995], ["Ti", 0.832, 0.2165, 0.569], ["B", 0.9679, 0.678, 0.0337], ["N", 0.7563, 0.2005, 0.7183], ["O", 0.7554, 0.5856, 0.7243], ["O", 0.488, 0.2005, 0.7438], ["Ti", 0.3059, 0.9895, 0.0978], ["N", 0.6066, 0.0457, 0.8964], ["Ti", 0.9063, 0.4849, 0.3834], ["Ti", 0.5632, 0.8667, 0.5588], ["O", 0.0562, 0.1938, 0.875], ["O", 0.8427, 0.0865, 0.9078], ["O", 0.7975, 0.9006, 0.7232], ["O", 0.6591, 0.1978, 0.4896], ["O", 0.8774, 0.064, 0.5248], ["O", 0.4144, 0.8033, 0.5767], ["O", 0.68, 0.7876, 0.2291], ["O", 0.8389, 0.3607, 0.4635], ["Ti", 0.2583, 0.6735, 0.1197], ["Ti", 0.8858, 0.2508, 0.8269], ["O", 0.5307, 0.3788, 0.3891], ["O", 0.1772, 0.7882, 0.2634], ["O", 0.7232, 0.8153, 0.4809], ["O", 0.971, 0.2425, 0.663], ["O", 0.0827, 0.6892, 0.0797], ["Ti", 0.0016, 0.9726, 0.4674], ["O", 0.8125, 0.19, 0.2827], ["Ti", 0.7072, 0.037, 0.7578], ["Ti", 0.4848, 0.5929, 0.0129], ["N", 0.3871, 0.1177, 0.4605], ["O", 0.2801, 0.8341, 0.0235], ["Ti", 0.34, 0.7889, 0.8675], ["O", 0.2884, 0.0565, 0.2566], ["O", 0.0656, 0.8369, 0.5229], ["O", 0.9074, 0.4096, 0.8243], ["O", 0.1322, 0.0827, 0.542], ["Ti", 0.6962, 0.1324, 0.008], ["O", 0.162, 0.0611, 0.0406], ["N", 0.5772, 0.0114, 0.6412], ["Ti", 0.7868, 0.7199, 0.6202], ["N", 0.9529, 0.9327, 0.1034], ["Ti", 0.0043, 0.0454, 0.9772], ["O", 0.4712, 0.5717, 0.6544], ["O", 0.5294, 0.9153, 0.389], ["O", 0.3526, 0.4739, 0.4726], ["O", 0.0574, 0.057, 0.3289], ["O", 0.9779, 0.6774, 0.3239], ["Ti", 0.9305, 0.5647, 0.776], ["Ti", 0.1322, 0.184, 0.6831], ["Ti", 0.6501, 0.3894, 0.0113], ["Ti", 0.4542, 0.0469, 0.318], ["O", 0.2193, 0.7467, 0.7688], ["B", 0.4462, 0.3941, 0.4792], ["N", 0.3079, 0.5533, 0.016], ["O", 0.5698, 0.4812, 0.8889], ["O", 0.4579, 0.329, 0.5835], ["N", 0.7949, 0.2965, 0.9955], ["O", 0.4266, 0.6969, 0.1503], ["Ti", 0.3971, 0.6471, 0.5214], ["Ti", 0.1362, 0.3998, 0.2372], ["O", 0.1911, 0.2771, 0.3394], ["Ti", 0.4432, 0.0767, 0.8481], ["N", 0.0748, 0.4865, 0.4222], ["N", 0.0806, 0.5478, 0.6807]]}, "structure_after_r2scan": {"lattice_angstrom": [[10.992, 0.05, 0.023], [0.05, 11.193, -0.07], [0.023, -0.07, 11.102]], "sites_fractional": [["N", 0.9384, 0.73, 0.6946], ["O", 0.2159, 0.5543, 0.2438], ["O", 0.4866, 0.6829, 0.3856], ["O", 0.9671, 0.1617, 0.1187], ["N", 0.2712, 0.1569, 0.7871], ["O", 0.4516, 0.9281, 0.1761], ["Ti", 0.5159, 0.1611, 0.5713], ["Ti", 0.3489, 0.3036, 0.7387], ["Ti", 0.2185, 0.1335, 0.396], ["O", 0.7129, 0.3788, 0.2112], ["Ti", 0.5779, 0.6134, 0.7658], ["O", 0.0234, 0.9272, 0.8593], ["N", 0.6195, 0.537, 0.1114], ["Ti", 0.8723, 0.2952, 0.1594], ["Ti", 0.2154, 0.2163, 0.9488], ["O", 0.6149, 0.7533, 0.6701], ["Ti", 0.6505, 0.269, 0.3382], ["Ti", 0.019, 0.8061, 0.213], ["N", 0.2204, 0.6502, 0.5184], ["O", 0.3872, 0.9307, 0.8107], ["Ti", 0.8039, 0.7384, 0.3574], ["Ti", 0.1123, 0.716, 0.6503], ["Ti", 0.9086, 0.0511, 0.2363], ["O", 0.8831, 0.7164, 0.1203], ["N", 0.1999, 0.3524, 0.0799], ["N", 0.2124, 0.3171, 0.6287], ["Ti", 0.1754, 0.4758, 0.5612], ["O", 0.3767, 0.1084, 0.002], ["O", 0.8393, 0.6265, 0.4901], ["N", 0.9683, 0.4123, 0.227], ["B", 0.6944, 0.5072, 0.2089], ["N", 0.8972, 0.8892, 0.3234], ["O", 0.7392, 0.0236, 0.131], ["O", 0.7628, 0.8328, 0.949], ["Ti", 0.9005, 0.8226, 0.838], ["N", 0.4881, 0.7023, 0.8875], ["Ti", 0.517, 0.7888, 0.2638], ["N", 0.9422, 0.6605, 0.9122], ["O", 0.7601, 0.5692, 0.2915], ["B", 0.2696, 0.426, 0.9975], ["N", 0.3028, 0.3639, 0.8885], ["O", 0.5598, 0.1614, 0.2616], ["O", 0.5736, 0.2534, 0.0288], ["Ti", 0.1377, 0.6419, 0.3693], ["Ti", 0.7817, 0.8615, 0.1003], ["Ti", 0.8323, 0.2166, 0.5693], ["B", 0.9687, 0.6784, 0.0335], ["N", 0.7569, 0.1996, 0.7193], ["O", 0.7524, 0.5893, 0.7257], ["O", 0.4922, 0.2022, 0.7446], ["Ti", 0.309, 0.9908, 0.0937], ["N", 0.608, 0.0462, 0.8948], ["Ti", 0.9039, 0.4846, 0.3873], ["Ti", 0.5575, 0.8674, 0.5563], ["O", 0.0552, 0.198, 0.8759], ["O", 0.8438, 0.0883, 0.9084], ["O", 0.7946, 0.8965, 0.7227], ["O", 0.6604, 0.1971, 0.4888], ["O", 0.8765, 0.0626, 0.5278], ["O", 0.4076, 0.8046, 0.5758], ["O", 0.68, 0.7868, 0.2291], ["O", 0.8373, 0.3614, 0.4654], ["Ti", 0.2577, 0.6724, 0.1214], ["Ti", 0.8851, 0.2532, 0.8283], ["O", 0.5333, 0.3785, 0.3904], ["O", 0.1782, 0.7845, 0.2657], ["O", 0.7198, 0.8138, 0.4813], ["O", 0.9712, 0.2452, 0.6624], ["O", 0.0843, 0.687, 0.0798], ["Ti", 0.0024, 0.9719, 0.4689], ["O", 0.8132, 0.1892, 0.2844], ["Ti", 0.7075, 0.0362, 0.7547], ["Ti", 0.4859, 0.5913, 0.0131], ["N", 0.3884, 0.1189, 0.4583], ["O", 0.2793, 0.8351, 0.0242], ["Ti", 0.3397, 0.793, 0.8685], ["O", 0.289, 0.0596, 0.2532], ["O", 0.0655, 0.8381, 0.526], ["O", 0.8962, 0.4124, 0.8186], ["O", 0.1328, 0.0836, 0.54], ["Ti", 0.6959, 0.1323, 0.0085], ["O", 0.1639, 0.0622, 0.0336], ["N", 0.5759, 0.0122, 0.6398], ["Ti", 0.7829, 0.7217, 0.6215], ["N", 0.956, 0.9315, 0.1031], ["Ti", 0.0028, 0.0417, 0.9782], ["O", 0.465, 0.5723, 0.6578], ["O", 0.5245, 0.915, 0.3874], ["O", 0.3532, 0.4737, 0.4736], ["O", 0.0572, 0.0556, 0.3287], ["O", 0.9768, 0.6753, 0.3219], ["Ti", 0.9303, 0.5649, 0.7753], ["Ti", 0.1333, 0.1865, 0.68], ["Ti", 0.6529, 0.3893, 0.0103], ["Ti", 0.4549, 0.048, 0.3139], ["O", 0.2184, 0.747, 0.7708], ["B", 0.4476, 0.3937, 0.4802], ["N", 0.3104, 0.549, 0.0208], ["O", 0.5716, 0.4841, 0.8906], ["O", 0.4591, 0.3287, 0.5838], ["N", 0.7994, 0.2964, 0.9966], ["O", 0.4263, 0.6974, 0.1497], ["Ti", 0.3967, 0.6478, 0.5229], ["Ti", 0.1401, 0.3977, 0.2365], ["O", 0.1915, 0.2781, 0.3414], ["Ti", 0.4443, 0.0774, 0.8455], ["N", 0.0731, 0.4874, 0.4257], ["N", 0.0834, 0.5484, 0.6834]]}, "run_times": ["r²SCAN and HSE06 on the channel's crystal in our DFT code (4 atoms): 11 s on 16 vCPUs (Intel Xeon).", "melt and quench of the insulator on the channel with PET-MAD, 10 runs (292 atoms): 612 to 6,033 s each on 16 vCPUs (AMD EPYC, Intel Xeon).", "r²SCAN relaxation of the stack in our DFT code, 10 runs (382 atoms): 418 to 1,935 s each on 16 vCPUs (AMD EPYC, Intel Xeon).", "melt, quench and vibrations of the glass with PET-MAD, on its energy's gradient, 6 runs (108 atoms): 3,358 to 4,838 s each on 4 vCPUs (AMD EPYC).", "r²SCAN relaxation of the glass in our DFT code, 6 runs (108 atoms): 186 to 357 s each on 16 vCPUs (AMD EPYC, Intel Xeon).", "levels of the glass in our DFT code, once with HSE06 and twice with dielectric-dependent PBE0, 6 runs (108 atoms): 272 to 725 s each on 16 vCPUs (AMD EPYC, Intel Xeon)."]}